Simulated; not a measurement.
{"formula": "AmBrCl", "space_group": "Pnma", "property": "relaxed structure and formation energy", "method": {"name": "r²SCAN+rVV10", "program": "dft", "known_error": "On compounds of Pa to Cm in our tests, with or without rVV10, it missed over 50 measured formation enthalpies by 0.07 to 0.08 eV per atom and 147 volumes by 2.2% on average."}, "notes": ["DFT took every step of the relaxation. No distortion of lower symmetry was looked for, except any that an order of spins or orbitals brings, so the crystal may be unstable against one.", "The values with spin–orbit coupling rest on a further run, with no atom moved and the spins started along c. All the others leave it out. With Pa to Cm we haven't tested the coupling's effect on the formation energy against measurement, and it can differ much between functionals and between programs.", "The hull is built from a list of measured and predicted phases of these elements, in the same method. Most of those were relaxed by a learned potential and then loosely by DFT, which in a few left the potential's cell as it was.", "In our tests the cohesive energies of Th to Cm missed by up to 1 eV per atom.", "The density takes Am's mass number as 243.", "Our list of phases has no other structure of this formula, so none was compared.", "Nearly all the compounds of Am from which the hull is built are copies of like elements' compounds, so a missing competing phase is likelier than usual.", "In our tests against measurement, r²SCAN bound trivalent americium too weakly, by about 0.8 eV for each Am atom, and tetravalent by 0.4. So it can make americium divalent where it really isn't.", "Americium has no stable isotope, so this crystal is radioactive.", "With spin–orbit coupling a gap in r²SCAN+rVV10 is usually too narrow, so it needn't be nearer the real one than the gap without.", "r²SCAN+rVV10 can choose the wrong magnetic order, or give one to a crystal that really has none."], "structure": {"cell": {"a": 7.726, "b": 4.479, "c": 9.019}, "sites": [["Am", "4c", 0.2332, 0.25, 0.1277], ["Br", "4c", 0.4714, 0.25, 0.8325], ["Cl", "4c", 0.3563, 0.25, 0.4347]], "relaxed_in": "r²SCAN+rVV10", "before_relaxation": {"source": "a guess, made by putting other elements into another crystal's structure, with its cell estimated from like compounds, by learned potentials and a fit to DFT's volumes", "space_group": "Pnma", "cell": {"a": 7.916, "b": 4.593, "c": 9.182}, "sites": [["Am", "4c", 0.2316, 0.25, 0.127], ["Br", "4c", 0.4732, 0.25, 0.8312], ["Cl", "4c", 0.3548, 0.25, 0.4348]]}}, "values": {"formation_energy_eV_per_atom": -2.379, "energy_above_hull_meV_per_atom": 0, "cohesive_energy_eV_per_atom": 4.18, "band_gap_eV": 1.06, "gap_is_direct": false, "least_direct_gap_eV": 1.09, "density_g_per_cm3": 7.63, "volume_Å3_per_atom": 26.01, "magnetic_order": "ferromagnetic", "kind_of_order_is_decided_in_this_method": true, "net_moment_μB_per_formula_unit": 7.0, "formation_energy_with_spin_orbit_eV_per_atom": -2.296, "band_gap_with_spin_orbit_eV": 0.54, "dimensions_of_bonding": 3, "is_polar": false, "nearest_neighbours_Å": {"Am–Cl": 2.92, "Am–Br": 3.22}, "neighbours": {"Am": "4 Cl (2 at 2.92, 1 at 2.93 and 1 at 2.97 Å) and 5 Br (2 at 3.22, 1 at 3.24 and 2 at 3.31 Å)", "Br": "5 Am (2 at 3.22, 1 at 3.24 and 2 at 3.31 Å)", "Cl": "4 Am (2 at 2.92, 1 at 2.93 and 1 at 2.97 Å)"}, "lowest_mixture_of_other_formulas": [{"formula": "Am5Br8Cl2", "space_group": "P4/n", "share_of_atoms": 0.625, "formation_energy_eV_per_atom": -2.198, "structure_is_by_analogy": true}, {"formula": "AmCl2", "space_group": "Pnma", "share_of_atoms": 0.375, "formation_energy_eV_per_atom": -2.59, "structure_is_by_analogy": true}], "energy_above_that_mixture_meV_per_atom": -34}, "notes_on_the_results": {"notes": ["Through its 5 Br and 4 Cl, Am shares faces with 4 Am, edges with 8 Am, and corners with 4 Am.", "The formation energy is relative to double hcp Am (antiferromagnetic in r²SCAN+rVV10, unlike the real metal), solid Br₂ and Cl₂ molecules.", "The relaxed crystal is itself among the listed phases, one built by analogy with a form of EuBrCl.", "The band gap is indirect, from the zone-boundary point k = (0.5, 0, 0) to Γ. Both edges of the gap belong to the majority spin. The least direct gap within one spin lies at Γ. r²SCAN puts the filled 5f levels of americium too high and the empty ones too low, so the real gap may be much wider than r²SCAN's, as it was by 1.5 to 2 eV in our tests of three dioxides. Here k is in the reciprocal axes of the conventional cell."]}, "run_times": {"relaxation_and_ground_state": ["r²SCAN+rVV10 single point, 8 runs (12 atoms, spin-polarised): from 37 s (45 k-points, light settings) to 1.7 min (45 k-points) on 4 vCPUs (Intel Xeon), summing to 8.7 min.", "r²SCAN+rVV10 single point, 11 runs (spin-polarised): from 9 s (24 atoms, 16 k-points, light settings) to 2.7 min (24 atoms, 72 k-points) on 16 vCPUs, summing to 8.3 min.", "r²SCAN+rVV10 relaxation (12 atoms, 45 k-points, spin-polarised, 5 steps): 1.9 min on 16 vCPUs (Intel Xeon).", "r²SCAN+rVV10 single point with band energies, 3 runs (12 atoms, spin-polarised): from 18 s (144 k-points, bands at 8 k-points) to 33 s (24 k-points, bands at 16 k-points) on 16 vCPUs (AMD EPYC), summing to 75 s.", "r²SCAN+rVV10+SOC single point with band energies, 2 runs (12 atoms, 24 k-points): 73 s (bands at 16 k-points) and 4.0 min (with a search for the band edges over many further k-points) on 16 vCPUs (AMD EPYC).", "Together these used 5.1 vCPU-hours."]}}